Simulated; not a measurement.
{"formula": "La5YSe6", "space_group": "C2/m", "property": "relaxed structure and formation energy", "method": {"name": "r²SCAN+rVV10", "program": "dft"}, "notes": ["A learned potential took the relaxation's first steps, and DFT finished it. No distortion of lower symmetry was looked for, except any that an order of spins or orbitals brings, so the crystal may be unstable against one.", "The hull is built from a list of measured and predicted phases of these elements, in the same method. Most of those were relaxed by a learned potential and then loosely by DFT, which in a few left the potential's cell as it was.", "In our tests the cohesive energies of 22 transition metals missed by 0.4 eV per atom on average, and a compound carries its elements' errors in proportion.", "The states at the Fermi level are averaged over about 0.1 eV.", "A label such as La1 counts that element's sites, in the structure's order.", "The formation energy is relative to double hcp La, hcp Y (ferromagnetic in r²SCAN+rVV10, unlike the real metal; the moments lower that metal by about 40 meV per Y atom) and trigonal Se.", "Our list of phases has no other structure of this formula, so none was compared."], "values": {"formation_energy_eV_per_atom": -2.231, "energy_above_hull_meV_per_atom": 6, "cohesive_energy_eV_per_atom": 5.71, "band_gap_eV": 0.0, "states_at_fermi_level_per_eV_per_atom": 0.61, "unenhanced_sommerfeld_coefficient_mJ_per_K2_per_mol_of_atoms": 1.45, "density_g_per_cm3": 6.37, "volume_Å3_per_atom": 27.33, "magnetic_order": "none", "dimensions_of_bonding": 3, "is_polar": false, "nearest_neighbours_Å": {"Y–Se": 2.91, "La–Se": 3.02}, "neighbours": {"La1": "6 Se (4 at 3.02 and 2 at 3.10 Å) [LaSe₆ octahedron, angles 86 to 94°]", "La2": "6 Se (2 at 3.02, 2 at 3.03 and 2 at 3.07 Å) [LaSe₆ octahedron, angles 86 to 93°]", "La3": "6 Se (4 at 3.02 and 2 at 3.03 Å) [LaSe₆ octahedron, angles 86 to 92°]", "Y": "6 Se (4 at 2.91 and 2 at 2.93 Å) [YSe₆ octahedron]", "Se1": "1 Y at 2.93 Å and 5 La (4 at 3.03 and 1 at 3.10 Å)", "Se2": "1 Y at 2.91 Å and 5 La (4 at 3.02 and 1 at 3.07 Å)"}, "lowest_mixture_of_other_formulas": [{"formula": "LaSe", "space_group": "Fm-3m", "share_of_atoms": 0.667, "formation_energy_eV_per_atom": -2.274, "structure_is_from": "the Materials Project"}, {"formula": "LaYSe2", "space_group": "R-3m", "share_of_atoms": 0.333, "formation_energy_eV_per_atom": -2.164, "structure_is_by_analogy": true}], "energy_above_that_mixture_meV_per_atom": 6}, "structure": {"cell": {"a": 7.381, "b": 12.789, "c": 7.373, "beta": 109.56}, "sites": [["La", "2a", 0, 0, 0], ["La", "4g", 0, 0.3287, 0], ["La", "4h", 0, 0.1661, 0.5], ["Y", "2d", 0, 0.5, 0.5], ["Se", "4i", 0.2606, 0, 0.7463], ["Se", "8j", 0.2411, 0.3389, 0.7413]], "relaxed_in": "r²SCAN+rVV10", "before_relaxation": {"source": "a calculated one from the Alexandria database", "space_group": "C2/m", "cell": {"a": 7.403, "b": 12.848, "c": 7.404, "beta": 109.65}, "sites": [["La", "2a", 0, 0, 0], ["La", "4g", 0, 0.3295, 0], ["La", "4h", 0, 0.1661, 0.5], ["Y", "2d", 0, 0.5, 0.5], ["Se", "4i", 0.2594, 0, 0.7467], ["Se", "8j", 0.2421, 0.3383, 0.7423]]}}, "notes_on_the_results": {"notes": ["Through their 6 Se, La1 and La2 each share edges with 10 La and 2 Y, and corners with 4 La (La–Se–La 175 to 176°) and 2 Y. Through its 6 Se, La3 shares edges with 9 La and 3 Y, and corners with 6 La (La–Se–La 175 to 176°). Through its 6 Se, Y shares edges with 12 La, and corners with 6 La.", "The relaxed crystal is itself among the listed phases, one from Alexandria.", "No lower state came from starting with parallel or opposed spins."], "on_the_method": {"known_error": "On compounds with a large volume per atom in our tests, it missed measured formation enthalpies by 0.06 eV per atom and volumes by 1.7% on average. Its competing phases and elements may have used any of our builds. Put on one zero, their energies agreed within 0.13 meV per atom in nine of ten, but about one magnetic run in fifty ended in another state."}}, "run_times": {"relaxation_and_ground_state": ["The learned potential PET-MAD, first guess at the structure, which DFT may not use (12 atoms): 14 s on 4 vCPUs (AMD EPYC).", "r²SCAN+rVV10 single point (12 atoms, 3×3×3 k-mesh, spin-polarised): 20 s on 4 vCPUs (AMD EPYC).", "r²SCAN+rVV10 single point, 10 runs (12 atoms): from 10 s (108 k-points, light settings) to 46 s (288 k-points) on 16 vCPUs, summing to 3.0 min.", "r²SCAN+rVV10 relaxation (12 atoms, 5×5×5 k-mesh, 4 steps): 17 s on 16 vCPUs (AMD EPYC).", "r²SCAN+rVV10 single point with band energies (12 atoms, 135 k-points, bands at 241 k-points): 22 s on 16 vCPUs (AMD EPYC).", "Together these used 61 vCPU-minutes."]}}